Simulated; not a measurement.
{"formula": "NaAlF4", "space_group": "Cmcm", "property": "large polarons", "method": {"name": "r²SCAN, by Fröhlich's model and Feynman's solution of it, from the band masses, the Born charges and the vibrations at Γ", "program": "dft", "known_error": "In our tests on six simple semiconductors and halides, the electrons' coupling lay within 20% of the value that follows from measurements in five (listed by Devreese, arXiv:cond-mat/0004497) and was half of it in CuCl (whose measured phonon we took from memory), and holes, edges of d or f bands and compounds of Pb, Bi or Po weren't tested."}, "notes": ["Masses are in electron masses, at the polar phonons' energy from each band edge, and α is the Fröhlich coupling. The model leaves out short-range forces, which can trap a carrier whatever its α.", "The remaining notes are on the crystal's structure and ground state.", "The gap of a halide in r²SCAN is typically 25 to 35% too narrow, by our tests."], "caution": "Some of these results are doubtful; see the notes after them.", "values": {"electron_frohlich_coupling": null, "electron_polaron_binding_meV": null, "electron_polaron_mass_m_e": null, "hole_frohlich_coupling": null, "hole_polaron_binding_meV": null, "hole_polaron_mass_m_e": null, "mean_longitudinal_polar_phonon_meV": null}, "structure": {"cell": {"a": 3.622, "b": 14.913, "c": 5.251}, "sites": [["Na", "4c", 0, 0.3046, 0.25], ["Al", "4c", 0, 0.0852, 0.25], ["F", "4a", 0, 0, 0], ["F", "4c", 0, 0.581, 0.25], ["F", "8f", 0, 0.1701, 0.487]], "relaxed_in": "r²SCAN", "starting_structure": "a measured one from the Crystallography Open Database"}, "ground_state": {"method": "r²SCAN", "program": "dft", "energy_above_hull_meV_per_atom": 2, "magnetic_order": "none"}, "notes_on_the_results": {"notes": ["A polar vibration is so soft that the coupling depends on small errors in the forces. The lowest polar one lies at 21 cm⁻¹, and its kinetic energy is 92% F. Adding (2.5 meV)² to the square of each vibration's energy changes the coupling by more than our limit of 8%.", "ε∞ is 1.83 and ε₀ is too large to be sure of, and 1/ε∞ − 1/ε₀, as a mean over directions, is 0.375. The longitudinal polar modes that screen most lie between 23 and 93 meV. One mean stands for them only roughly. Of all this, only ε∞ counts as a value.", "Electrons, at Γ: the conductivity mass is 0.58, and α uses ⟨√m⟩² = 0.58. Summed over the polar modes, α is 5.69, and with a mean phonon of 44 meV the length √(ħ/2mω) is 12.2 Å. The polaron is bound by 278 meV, and its mass is 3.3. The polaron's binding and mass are unsure, since so strongly coupled a carrier may well trap itself and hop, which a large polaron's model doesn't describe. None of these numbers for the electrons counts as a value, since they rest on that soft vibration.", "Holes, at Γ: the conductivity mass is 3.0, and α uses ⟨√m⟩² = 4.5. Summed over the polar modes, α is 14.43, and with a mean phonon of 48 meV the length √(ħ/2mω) is 4.2 Å. The polaron is bound by 1200 meV, and its mass is 15000. With the band's anisotropy, the coupling is taken to add to the polaron's mass as α = 22.76 would in a round band. By direction and band, the masses run from about 1.4 to 48 or more, so one mass stands for them only roughly. The polaron's binding and mass are unsure, since so strongly coupled a carrier may well trap itself and hop, which a large polaron's model doesn't describe. None of these numbers for the holes counts as a value, since they rest on that soft vibration.", "The lowest vibration at Γ, at 21 cm⁻¹, is too near zero to tell whether the crystal would distort."]}, "run_times": {"this_property": ["r²SCAN DFPT Γ-point phonons, permittivity and Born charges with their ground state (12 atoms, 80 k-points, further k-points of its own for the field's response): 22 s on 16 vCPUs (Intel Xeon).", "r²SCAN single point with band energies (12 atoms, 80 k-points, bands at 56 k-points): 9 s on 4 vCPUs (Intel Xeon).", "Together these used 6.5 vCPU-minutes."]}}